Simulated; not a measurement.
{"molecule": "FeCl(CO)4", "what": "The cross section and rate for the ionisation of tetracarbonylchloroiron by electrons, with its polarisability, in the gas", "formula": "C4ClFeO4", "ligands": {"CO": "carbonyl"}, "about": "Each species is calculated as one molecule in vacuum, in its lowest form found. Molecules are chosen to fill series, and some have never been made.", "series": ["The ions of MCl(CO)4, in the gas", "The ions of Fe(CO)4X, in the gas", "The ions of FeClₙ(CO)4, in the gas", "The ions of FeCl(CO)ₙ, in the gas"], "method": {"structure": "The lowest form found of the neutral, a doublet, from starts that the learned potential OrbMol-v2 proposed. It was relaxed in ωB97X-D3(BJ), in PySCF.", "cross_section": "The binary-encounter-Bethe (BEB) model of Kim and Rudd (Phys. Rev. A 50, 3954), a formula with no fitted constant, on the binding and kinetic energies of Hartree–Fock orbitals from PySCF 2.15.1. Those are in def2-TZVP. The level with the largest share (41%) of the orbital that ωB97X-D3(BJ)'s ion lacks is moved to ωB97M-V's vertical ionisation energy, as is any that lies above that, and the others keep Hartree–Fock's energies, which are often too deep. The rates depend strongly on those levels, so they're rougher than the peak. It's the total over all the ions that a collision gives, but leaves out excitation followed by autoionisation. Orbitals of like energies are listed together. Atoms beyond Ne have that basis uncontracted, and SBKJC core potentials, after Huo and Kim (Chem. Phys. Lett. 319, 576). Ionisation from those cores is left out.", "on_G₀W₀'s_levels": "The same sum, on ωB97X-D3(BJ)'s orbitals in that basis, with their binding energies from PySCF's G₀W₀ (density-fitted, by analytic continuation), and with no level moved. Each estimates a band of the photoelectron spectrum, without spin–orbit coupling, though beyond about 20 eV a real band often breaks up into satellites. Levels that DFT puts deeper than 40 eV only keep DFT's energies, and are marked so. A level's make-up is Löwdin's, in the free atoms' orbitals. Each spin has levels of its own, which only roughly stand for the ion's multiplets.", "dipole_and_polarisability": "ωB97M-V without its VV10 term, in PySCF, with all electrons in x2c-TZVPPall and diffuse functions. The polarisability is the electronic part alone, from the dipole in small static fields."}, "checks_against_measurements": ["On 1 measured peak cross section of a transition metal's compound, BEB on Hartree–Fock's levels is off by 0.30 Å² (2.0%), but that is too few to judge. BEB on G₀W₀'s levels is off by 9.7%.", "The rates, and the cross sections away from the peak, aren't checked.", "On 23 measured first photoelectron bands of transition metals' compounds (mostly closed shells), G₀W₀ is off by a mean of 0.25 eV (2.6%) and at most 0.7 eV, which passes the limit of 5% that was set beforehand. Their deeper levels aren't checked.", "On 16 measured polarisabilities (of hydrides, halides, three metallocenes and OsO4), ωB97M-V is off by a mean of 0.31 Å³ (3.6%), which passes the limit of 6% that was set beforehand, as do its trends. It had no case like this one, so this counts as unchecked."], "vertical_ionisation_energy_eV": {"ωB97M-V": 8.19, "PBE0-D3(BJ)": 8.44, "r²SCAN-D4": 8.49, "B2GP-PLYP-D3(BJ)": 9.08}, "Hartree–Fock_orbitals_[binding_eV,kinetic_eV,electrons]": [[7.9, 59.7, 1, "moved to the ionisation energy"], [11.2, 43.2, 2], [11.3, 30.2, 1], [11.5, 22.7, 1], [12.0, 43.6, 1], [12.5, 29.1, 1], [12.8, 150.0, 1], [13.8, 139.3, 1], [13.9, 99.9, 1, "moved to the ionisation energy"], [15.5, 159.0, 1], [15.9, 103.3, 1], [16.0, 125.7, 1], [17.0, 71.5, 1], [17.3, 56.9, 2], [17.3, 89.9, 1], [17.7, 87.7, 1], [17.9, 55.9, 2], [18.4, 54.8, 3], [18.4, 75.7, 1], [18.7, 52.6, 5], [18.7, 58.5, 2], [18.9, 63.5, 1], [19.0, 52.4, 1], [19.0, 74.1, 1], [19.9, 109.5, 1], [20.2, 54.6, 2], [21.8, 70.9, 1], [22.3, 68.3, 1], [23.0, 71.8, 4], [23.6, 59.4, 2], [28.0, 15.3, 2], [41.0, 77.7, 2], [42.4, 78.4, 6], [71.5, 102.9, 2], [74.5, 103.2, 1], [76.8, 104.3, 1], [79.5, 105.2, 2], [113.5, 56.2, 1], [118.6, 56.7, 1], [310.2, 436.1, 8], [562.9, 794.4, 8]], "BEB_cross_section_Å²": {"10 eV": 0.211, "12 eV": 0.573, "15 eV": 1.69, "20 eV": 3.79, "30 eV": 8.54, "50 eV": 13.4, "70 eV": 15.1, "100 eV": 15.6, "200 eV": 13.6, "500 eV": 8.68, "1000 eV": 5.45}, "its_peak": {"eV": 96, "Å²": 15.6}, "BEB_rate_coefficient_for_Maxwellian_electrons_m³_per_s": {"kT = 2 eV": {"value": 3.5e-16, "with_the_methods'_highest_and_lowest_ionisation_energies": [2.5e-16, 3.5e-16]}, "kT = 3 eV": {"value": 2.5e-15, "with_the_methods'_highest_and_lowest_ionisation_energies": [2e-15, 2.5e-15]}, "kT = 5 eV": {"value": 1.5e-14, "with_the_methods'_highest_and_lowest_ionisation_energies": [1.4e-14, 1.5e-14]}, "kT = 10 eV": {"value": 8.7e-14, "with_the_methods'_highest_and_lowest_ionisation_energies": [8.3e-14, 8.7e-14]}}, "on_G₀W₀'s_levels": {"G₀W₀_levels_[binding_eV,kinetic_eV,electrons,make-up]": [[8.4, 114.8, 1, "42% Fe 3d, 32% Cl 3p"], [8.9, 105.3, 1, "48% Fe 3d, 30% Cl 3p"], [9.3, 75.7, 1, "67% Cl 3p, 29% Fe 3d"], [9.3, 146.0, 1, "78% Fe 3d"], [9.4, 102.2, 1, "45% Fe 3d, 34% Cl 3p"], [9.7, 57.1, 1, "80% Cl 3p"], [9.9, 152.4, 1, "80% Fe 3d"], [10.5, 41.5, 1, "78% Cl 3p"], [10.6, 101.4, 1, "51% Fe 3d, 27% Cl 3p"], [10.8, 130.7, 1, "66% Fe 3d"], [11.0, 63.0, 1, "59% Cl 3p, 24% Fe 3d"], [11.4, 55.6, 1, "68% Cl 3p, 23% Fe 3d"], [11.4, 77.0, 1, "55% Cl 3p, 37% Fe 3d"], [15.4, 56.9, 3, "33% C 2s, 29% O 2p"], [15.5, 69.8, 2, "30% C 2s, 23% Fe 3d"], [15.5, 77.3, 1, "26% Fe 3d, 24% C 2s"], [16.7, 55.1, 10, "66% O 2p, 29% C 2p"], [17.0, 53.6, 6, "59% O 2p, 33% C 2p"], [17.6, 57.5, 2, "48% O 2p, 21% C 2p"], [19.7, 71.9, 6, "55% O 2p, 20% O 2s"], [20.2, 55.4, 2, "30% C 2s, 26% O 2p"], [23.4, 15.4, 2, "90% Cl 3s"], [35.8, 79.4, 8, "57% O 2s"], [63.4, 103.3, 2, "99% Fe 3p", "DFT's"], [64.8, 103.7, 4, "99% Fe 3p", "DFT's"], [99.7, 56.1, 2, "96% Fe 3s", "DFT's"], [283.8, 435.3, 8, "99% C 1s", "DFT's"], [526.2, 793.7, 8, "100% O 1s", "DFT's"]], "BEB_cross_section_Å²": {"10 eV": 0.185, "12 eV": 0.897, "15 eV": 2.18, "20 eV": 5.08, "30 eV": 10.7, "50 eV": 16.3, "70 eV": 18.2, "100 eV": 18.7, "200 eV": 16.2, "500 eV": 10.3, "1000 eV": 6.43}, "its_peak": {"eV": 94, "Å²": 18.7}, "BEB_rate_coefficient_for_Maxwellian_electrons_m³_per_s": {"kT = 2 eV": 4.4e-16, "kT = 3 eV": 3.2e-15, "kT = 5 eV": 2e-14, "kT = 10 eV": 1.1e-13}, "agreement": "Its first level, at 8.41 eV, is 3% above ωB97M-V's vertical ionisation energy. Its peak is 19% above that on Hartree–Fock's levels, and its rate at kT = 3 eV is 30% above theirs."}, "in_ωB97M-V": {"dipole_moment_D": 3.46, "mean_polarisability_Å³": 15.1}, "atoms_in_ωB97X-D3(BJ)_Å": "Fe 0.000 0.000 0.000; Cl -0.955 -1.424 1.448; C -1.744 0.372 -0.526; O -2.816 0.565 -0.818; C 0.453 -0.984 -1.548; O 0.710 -1.609 -2.455; C 1.568 -0.387 0.919; O 2.495 -0.656 1.503; C 0.582 1.658 -0.466; O 0.946 2.692 -0.760", "run_times": ["ωB97X-D3(BJ) relaxations of a neutral species, with its vibrations, and its single points in four functionals and with spin–orbit coupling, and its ions at that structure, its Hartree–Fock orbitals and its dipole in small fields, in PySCF (10 atoms): 2,316 s on 8 vCPUs (AMD EPYC).", "ωB97X-D3(BJ) single points of a neutral and its cation, with the neutral's Hartree–Fock orbitals and G0W0 levels, in PySCF (10 atoms): 376 s on 8 vCPUs (AMD EPYC)."]}